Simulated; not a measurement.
{"formula": "SrRuSbO6", "space_group": "P312", "property": "Bader charges", "method": {"name": "r²SCAN, with Bader's analysis of the density", "program": "our DFT code", "known_error": "In our tests on over 100 crystals, our DFT code's and VASP's mean charges of an element differed by 0.01 e in the median, and by about 0.3 e at most, in perchlorates, where our DFT code's match a calculation with all the electrons."}, "notes": ["A Bader charge is not an oxidation state: in a salt it's usually smaller, and in an alloy it also counts how the atoms share the space.", "Our own script averages the atoms' charges, and gives any maximum of the density on a bond between two like atoms of a non-metal or metalloid to those atoms.", "The values leave out spin–orbit coupling.", "The remaining notes are on the crystal's structure and ground state.", "The magnetic orders were compared without spin–orbit coupling, which is strong on Ru, and can change which is lowest.", "r²SCAN can choose the wrong magnetic order, or give one to a crystal that really has none."], "caution": "The crystal's structure or ground state is in some doubt; see the notes after the results.", "structure": {"cell": {"a": 5.244, "c": 5.373}, "sites": [["Sr", "1a", 0, 0, 0], ["Ru", "1d", "1/3", "2/3", 0.5], ["Sb", "1f", "2/3", "1/3", 0.5], ["O", "6l", 0.0053, 0.3781, 0.7024]], "relaxed_in": "r²SCAN", "starting_structure": "a calculated one from the Alexandria database"}, "values": {"mean_charges_e": {"Sr": 1.71, "Ru": 2.14, "Sb": 3.02, "O": -1.15}, "mean_basin_volumes_Å3": {"Sr": 17.8, "Ru": 10.0, "Sb": 9.2, "O": 15.2}}, "ground_state": {"method": "r²SCAN", "program": "our DFT code", "energy_above_hull_meV_per_atom": 22, "magnetic_order": "antiferromagnetic"}, "notes_on_the_results": {"notes": ["The remaining notes are on the crystal's structure and ground state.", "A non-collinear magnetic order, of which none was calculated, is likely to be lower.", "Without a U, the gap in r²SCAN of a compound with moments on an open d shell can be several times too narrow."]}, "run_times": {"this_property": ["Our DFT code, r²SCAN single point with Bader charges (18 atoms, 144 k-points, spin-polarised): 25 s on 16 vCPUs (AMD EPYC)."]}}